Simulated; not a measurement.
{"formula": "Sc5BS4", "space_group": "I4/m", "property": "plasma frequency and Fermi velocity", "method": {"name": "r²SCAN", "program": "The DFT code and BoltzTraP2 26.3.1", "known_error": "In our tests on 28 metals, its plasma frequencies missed the measured ones by 13% in the median and were mostly too high, most of all in the magnets Fe and FeSn, at 1.7 and 2.6 times the measured."}, "notes": ["BoltzTraP2 interpolated the bands from 168 irreducible k-points. The sums over the Fermi surface are at 300 K, without spin–orbit coupling. The plasma frequency is Drude's, unscreened. All electrons are taken to have one mean free path λ, which isn't calculated. Correlations that make electrons heavier are left out."], "structure": {"cell": {"a": 8.187, "c": 5.157}, "sites": [["Sc", "2a", 0, 0, 0], ["Sc", "8h", 0.2251, 0.4082, 0], ["B", "2b", 0, 0, 0.5], ["S", "8h", 0.0957, 0.6973, 0]], "relaxed_in": "r²SCAN", "starting_structure": "a calculated one from the Alexandria database"}, "values": {"plasma_frequency_eV": 4.11, "rms_fermi_velocity_1e5_m_per_s": 6.1, "resistivity_times_mean_free_path_1e-16_ohm_m2": 18.0, "lowest_plasma_frequency_eV": 3.9, "highest_plasma_frequency_eV": 4.49, "resistivity_times_mean_free_path_along_best_axis_1e-16_ohm_m2": 15.4, "resistivity_times_mean_free_path_along_worst_axis_1e-16_ohm_m2": 19.6}, "ground_state": {"method": "r²SCAN", "program": "dft", "energy_above_hull_meV_per_atom": 14, "magnetic_order": "none"}, "notes_on_the_results": {"notes": ["The plasma frequency is 3.90 eV in the ab plane and 4.49 along c, with a root mean square of 4.11. On their own k-mesh, these sums have 0.30 states per eV and atom at the Fermi level.", "The resistivity times λ is 19.6 × 10⁻¹⁶ Ω m² in the ab plane and 15.4 along c, with a harmonic mean of 18.0."]}, "run_times": {"this_property": ["r²SCAN single point with band energies (10 atoms, 256 k-points, bands at 60 k-points): 13 s on 4 vCPUs (AMD EPYC).", "r²SCAN single point with band energies, 2 runs (10 atoms, 256 k-points): 13 s (bands at 320 k-points) and 17 s (bands at 168 k-points) on 16 vCPUs.", "BoltzTraP2, band interpolation and Boltzmann transport, 2 runs (10 atoms, 5 bands): 6 s (60 irreducible k-points) and 6 s (168 irreducible k-points) on 4 vCPUs (AMD EPYC).", "Together these used 9.7 vCPU-minutes."]}}